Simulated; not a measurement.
{"formula": "Au6AlSn", "space_group": "C2/m", "property": "Bader charges", "method": {"name": "r²SCAN, with Bader's analysis of the density", "program": "our DFT code", "known_error": "In our tests on over 100 crystals, our DFT code's and VASP's mean charges of an element differed by 0.01 e in the median, and by about 0.3 e at most, in perchlorates, where our DFT code's match a calculation with all the electrons."}, "notes": ["Sites are numbered by element in the order of the structure's list, and are given only where an element's atoms differ by 0.05 e or more.", "A Bader charge is not an oxidation state: in a salt it's usually smaller, and in an alloy it also counts how the atoms share the space.", "Our own script averages the atoms' charges, and gives any maximum of the density on a bond between two like atoms of a non-metal or metalloid to those atoms.", "Electrons between the atoms, as in an electride, count as an atom's unless the density has a maximum there.", "The values leave out spin–orbit coupling."], "structure": {"cell": {"a": 7.438, "b": 7.24, "c": 6.568, "beta": 122.63}, "sites": [["Au", "4i", 0.2851, 0, 0.4633], ["Au", "8j", 0.0961, 0.2134, 0.7534], ["Al", "2a", 0, 0, 0], ["Sn", "2b", 0, 0.5, 0]], "relaxed_in": "r²SCAN", "starting_structure": "a calculated one from the Alexandria database"}, "values": {"mean_charges_e": {"Au": -0.47, "Al": 1.98, "Sn": 0.84}, "charges_of_unlike_sites_e": {"Au1": -0.38, "Au2": -0.52}, "mean_basin_volumes_Å3": {"Au": 20.7, "Al": 6.7, "Sn": 17.8}}, "ground_state": {"method": "r²SCAN", "program": "our DFT code", "energy_above_hull_meV_per_atom": 59, "magnetic_order": "none"}, "run_times": {"this_property": ["Our DFT code, r²SCAN single point with Bader charges (8 atoms, 600 k-points): 17 s on 16 vCPUs (Intel Xeon)."]}}